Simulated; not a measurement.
{"formula": "La8Co2C", "space_group": "C2/m", "property": "plasma frequency and Fermi velocity", "method": {"name": "r²SCAN", "program": "The DFT code and BoltzTraP2 26.3.1", "known_error": "In our tests on 28 metals, its plasma frequencies missed the measured ones by 13% in the median and were mostly too high, most of all in the magnets Fe and FeSn, at 1.7 and 2.6 times the measured."}, "notes": ["BoltzTraP2 interpolated the bands from 3597 irreducible k-points. The sums over the Fermi surface are at 300 K, without spin–orbit coupling. The plasma frequency is Drude's, unscreened. All electrons are taken to have one mean free path λ, which isn't calculated. Correlations that make electrons heavier are left out.", "These are the figures of the magnetic order that is given, and can change much with that order.", "The remaining notes are on the crystal's structure and ground state.", "r²SCAN puts the magnetic metals Cr, Fe and Co too low in energy beside many of their compounds, so one that has been made can seem unstable, most of all where that element is among its competing phases."], "caution": "The crystal's structure or ground state is in some doubt; see the notes after the results.", "values": {"plasma_frequency_eV": 1.9, "rms_fermi_velocity_1e5_m_per_s": 2.28, "resistivity_times_mean_free_path_1e-16_ohm_m2": 33.3, "lowest_plasma_frequency_eV": 1.51, "highest_plasma_frequency_eV": 2.27, "resistivity_times_mean_free_path_along_best_axis_1e-16_ohm_m2": 25.3, "resistivity_times_mean_free_path_along_worst_axis_1e-16_ohm_m2": 47.2, "spin_polarisation_of_current_percent": 11}, "structure": {"cell": {"a": 19.688, "b": 3.765, "c": 8.937, "beta": 91.37}, "sites": [["La", "4i", 0.1041, 0, 0.5414], ["La", "4i", 0.1333, 0, 0.9528], ["La", "4i", 0.2698, 0, 0.6744], ["La", "4i", 0.4834, 0, 0.8021], ["Co", "4i", 0.3435, 0, 0.2932], ["C", "2a", 0, 0, 0]], "relaxed_in": "r²SCAN", "starting_structure": "a calculated one from the Alexandria database"}, "ground_state": {"method": "r²SCAN", "program": "dft", "energy_above_hull_meV_per_atom": 77, "magnetic_order": "ferrimagnetic", "kind_of_order_is_decided_in_this_method": false}, "notes_on_the_results": {"notes": ["The plasma frequency is 2.27 eV along b, 1.86 at 28° from [10−1] and 1.51 at 13° from [101], with a root mean square of 1.90.", "The resistivity times λ is 25.3 × 10⁻¹⁶ Ω m² along b, 34.0 at 27° from [10−1] and 47.2 at 14° from [101], with a harmonic mean of 33.3.", "The mean plasma frequency is 1.42 eV for the majority spin and 1.27 eV for the minority spin, which add in squares. In these sums the two spins have 0.48 and 0.33 states per eV and atom, with root-mean-square velocities of 2.19 and 2.39 × 10⁵ m/s. With one relaxation time, the current's spin polarisation is 11%, in favour of the majority spin.", "The remaining notes are on the crystal's structure and ground state.", "The magnetic order is undecided, since a rougher run with opposed spins, which are slight within the atomic spheres, ended near or below parallel spins and wasn't followed up. DFT often gives a metal weak moments that the real one lacks, so this one's may not be real."]}, "run_times": {"this_property": ["r²SCAN single point with band energies, 14 runs (11 atoms, 270 k-points, spin-polarised): from 68 s (bands at 180 k-points) to 2.3 min (bands at 320 k-points) on 16 vCPUs (AMD EPYC), summing to 25 min.", "BoltzTraP2, band interpolation and Boltzmann transport, 4 runs (11 atoms, 17 bands): from 3 s (180 irreducible k-points) to 9 s (1,278 irreducible k-points) on 4 vCPUs (Intel Xeon), summing to 20 s.", "BoltzTraP2, band interpolation and Boltzmann transport (11 atoms, 17 bands, 3,597 irreducible k-points): 32 s on 32 vCPUs (AMD EPYC).", "Together these used 7.0 vCPU-hours."]}}